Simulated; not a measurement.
{"formula": "Y4Ti3GeO14", "space_group": "R-3m", "property": "point defect", "of": {"defect": "Ti on Ge's site"}, "method": {"name": "HSE06 supercell at one k-point, with the atoms held where r²SCAN left them after a search in PBEsol, and corrected for its size", "program": "VASP 6.6.1, with our DFT code for the band gap and the permittivities, and pydefect 0.10.1 for the correction"}, "notes": ["Charges from +4 to −2 were calculated, in a supercell of 88 atoms whose images lie 10.1 Å apart. There, at one mean-value k-point, away from Γ, VASP relaxed 21 defect structures with PBEsol, and then, with r²SCAN, the best at each charge that the defect held. A relaxation stops, often at its first step in the second functional, once it is predicted to gain under 4 meV more in the first or 8 meV in the second, and that gain is counted. One that runs out of steps may have up to 50 meV left. The size correction (after Kumagai and Oba) uses a static permittivity of 42 to 103 by axis.", "VASP then ran HSE06 on five of the defect's structures and on the perfect cell, with the atoms held. Those are the states that were stable in r²SCAN or might become so, with any other spin that lay lowest in PBEsol but that neither of the two could hold, and the hybrid hasn't tested any other charge. The valence-band top is the perfect cell's highest level, moved by r²SCAN's step from its k-point to the true top, and the gap of 4.5 eV is HSE06's by our DFT code.", "Where Ti has a partly filled d or f shell, its levels are less sure, since its structures and spins come from semilocal functionals, and a hybrid too can misplace such a shell.", "Each charge's spin was chosen at a k-point that splits degenerate levels, and in PBEsol unless another came close there, so a higher one may be the true one. An electron that might trap itself beside it wasn't sought. This Ti has no valence electron left to give once the defect's charge is 0, so at +2 the further holes are on the host's atoms. Only the nearest neighbours are listed, so longer bonds may be left out.", "In such a compound of Ti, HSE06's gap may be too wide as well as too narrow, and the levels' depths err with it.", "The remaining notes are on the crystal's structure and ground state.", "In a wide-gap oxide of Ti, V, Nb, Ta, Mo or W, the gap in r²SCAN is typically 0 to 15% below the measured edge of absorption, by our tests."], "caution": "Some of these results are doubtful; see the notes after them.", "structure": {"cell": {"a": 7.116, "c": 17.373}, "sites": [["Y", "3a", 0, 0, 0], ["Y", "9d", 0.5, 0, 0.5], ["Ti", "9e", 0.5, 0, 0], ["Ge", "3b", 0, 0, 0.5], ["O", "6c", 0, 0, 0.1255], ["O", "18h", 0.132, 0.868, 0.4435], ["O", "18h", 0.1362, 0.8638, 0.6949]], "relaxed_in": "r²SCAN", "starting_structure": "a guess, made by putting other elements into another crystal's structure, and relaxing or resizing it with learned potentials"}, "values": {"host_band_gap_eV": 4.49, "stable_charges": null, "transition_levels": [{"charges": "+3/+2", "above_valence_band_eV": null, "below_conduction_band_eV": null}, {"charges": "+2/0", "above_valence_band_eV": null, "below_conduction_band_eV": null}, {"charges": "0/-2", "above_valence_band_eV": null, "below_conduction_band_eV": null}]}, "ground_state": {"method": "r²SCAN", "program": "our DFT code", "energy_above_hull_meV_per_atom": 6, "magnetic_order": "none"}, "notes_on_the_results": {"notes": ["The study in r²SCAN has these doubts. At a charge of −2, but for the move of the conduction-band bottom to HSE06's, electrons are bound hardly more deeply than in the perfect crystal, if at all, and may lie on the host. So that charge isn't counted. Whether a charge more negative than 0 is stable isn't known, since that turns on an energy that this method can't give. The hybrid ran only on its structures, so a level beside a charge of −2 isn't settled here either.", "As the Fermi level rises through the gap, the defect's charge seems to go from +3 to +2, then 0, then −2. (+3/+2) isn't settled, and came out 0.73 eV above the valence-band top and 3.76 eV below the conduction-band bottom. (+2/0) isn't settled, and came out 0.89 eV above the valence-band top and 3.60 eV below the conduction-band bottom. It takes more than one electron at once (negative U), and there the charge +1 lies 0.52 eV higher. (0/−2) isn't settled: at a charge of −1, its hole might trap itself in so polar a crystal, and no distortion that would trap it was calculated. Whatever that state's energy, the charges 0 and −2 cross 4.03 eV above the valence-band top and 0.46 eV below the conduction-band bottom. The charge of 0 may not be stable at all, since the state at a charge of −1 may lie lower.", "Counting from the valence-band top, the study from r²SCAN's energies, in the same gap, has (+3/0) at 0.77 eV; (0/−2) unsettled at 3.94 eV. Not all of that study's levels are settled.", "At a charge of 0, it has 6 O at 1.96 Å, where Ge had 6 O at 1.90 Å. At a charge of −2, it has 6 O at 1.93 to 2.05 Å, where Ge had 6 O at 1.90 Å. At a charge of +2, it has 6 O at 1.82 to 2.07 Å, where Ge had 6 O at 1.90 Å, and lies 0.3 Å off the site, and two O have formed a bond of 1.52 Å. At a charge of +3, with one unpaired electron and 82% of the atoms' spin on two O, it has 6 O at 1.79 to 2.14 Å, where Ge had 6 O at 1.90 Å, and lies 0.4 Å off the site, and one O atom has moved 0.7 Å off its site, and two O have formed a bond of 1.38 Å.", "At a charge of +3, HSE06 leaves a force of 1.9 eV/Å, net of any in the perfect cell, on an atom, so that state might gain up to some tenths of an eV by relaxing."], "on_the_method": {"known_error": "This sort of defect wasn't checked systematically, but donors' levels deeper than 0.1 eV were 0.3 eV from measured ones on average, and anion vacancies' 0.5 eV."}}, "run_times": {"this_property": ["Our DFT code, r²SCAN single point (22 atoms, 50 k-points): 5 s on 4 vCPUs (AMD EPYC).", "Our DFT code, HSE06 single point with band energies (22 atoms, 3×3×3 k-mesh, bands at 2 k-points): 47 s on 16 vCPUs (AMD EPYC).", "Our DFT code, r²SCAN single point with band energies (22 atoms, 4×4×4 k-mesh, bands at 4 k-points): 7 s on 4 vCPUs (AMD EPYC).", "Our DFT code, r²SCAN DFPT Γ-point phonons, permittivity and Born charges with their ground state (22 atoms, 50 k-points, further k-points of its own for the field's response): 40 s on 16 vCPUs (AMD EPYC).", "pydefect, finite-size charge corrections, 30 runs: 2 to 6 s each on 4 vCPUs, summing to 81 s.", "Its runs, timed or not, include those on the perfect crystal, and the semilocal search for the defect's structures."]}}